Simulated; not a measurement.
{"formula": "Ni2CuAuN", "space_group": "P4/mmm", "property": "Bader charges", "method": {"name": "r²SCAN, with Bader's analysis of the density", "program": "our DFT code", "known_error": "In our tests on over 100 crystals, our DFT code's and VASP's mean charges of an element differed by 0.01 e in the median, and by about 0.3 e at most, in perchlorates, where our DFT code's match a calculation with all the electrons."}, "notes": ["A Bader charge is not an oxidation state: in a salt it's usually smaller, and in an alloy it also counts how the atoms share the space.", "Our own script averages the atoms' charges, and gives any maximum of the density on a bond between two like atoms of a non-metal or metalloid to those atoms.", "Electrons between the atoms, as in an electride, count as an atom's unless the density has a maximum there.", "The values leave out spin–orbit coupling."], "structure": {"cell": {"a": 3.774, "c": 3.935}, "sites": [["Ni", "2e", 0, 0.5, 0.5], ["Cu", "1a", 0, 0, 0], ["Au", "1c", 0.5, 0.5, 0], ["N", "1b", 0, 0, 0.5]], "relaxed_in": "r²SCAN", "starting_structure": "a calculated one from the Alexandria database"}, "values": {"mean_charges_e": {"Ni": 0.56, "Cu": 0.62, "Au": -0.52, "N": -1.22}, "mean_basin_volumes_Å3": {"Ni": 9.8, "Cu": 9.5, "Au": 18.8, "N": 8.1}}, "ground_state": {"method": "r²SCAN", "program": "our DFT code", "energy_above_hull_meV_per_atom": 18, "magnetic_order": "none"}, "run_times": {"this_property": ["Our DFT code, r²SCAN single point with Bader charges (5 atoms, 1,458 k-points): 26 s on 4 vCPUs (Intel Xeon)."]}}